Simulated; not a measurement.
{"material": "amorphous SiO₂/largely crystalline HfO₂ with an oxide layer of 50% Ag and 50% Dy", "family": "dipole layers between amorphous silica and largely crystalline hafnia", "design": {"dopant": "Ag", "codopant": "Dy", "share": 50}, "added_cations_1e14_per_cm2": {"Ag": 3.63, "Dy": 3.63}, "method": "Learned potentials made this structure. NEP89 quenched the two films, and PET-MAD relaxed them, and then, with every mass set to 25 u, melted the middle of the stack at 5000 K, held it at 3200 K for 4.5 ps, cooled it to 1400 K in 9 ps and then to 100 K, and relaxed it. r²SCAN in our DFT code at 500 eV (PAW, Γ point, dipole correction) then relaxed it for up to 12 steps, towards 0.12 eV/Å. Atoms tagged 0 stayed where the potentials put them, and those tagged 2 moved as one body. The undoped stacks' and crystalline oxides' values were calculated beforehand in our DFT code, with the same PAW files. A threshold shift is the vacuum step of a blank, which is the same stack with a layer of HfO₂, less this stack's. The learned potential is poor for open 4f shells, so it melted Y in place of Dy, and only the DFT relaxation tells the two apart. There Dy is trivalent, with its 4f electrons held in the core, so their levels are left out of the gap.", "check_against_measurements": "This method missed its check: for six elements, differences between mean shifts were 0.32 V off, where 0.25 was allowed and predicting no change gives 0.44. That supports a large change's direction, and not its size. The other quantities are unchecked. No measured shift was compared for Ag. Measured with Dy alone, in other stacks: about −0.25 V from a 1 nm cap, of which an unknown share reached the interface (Van Elshocht et al., Journal of Vacuum Science and Technology B 27, 209, 2009).", "limits": "There is no silicon channel, gate metal or fixed charge, and the layer was put at the interface by hand. The potentials have no explicit long-range electrostatics. PET-MAD's energies favour large dipoles more than r²SCAN's do, so it probably exaggerates differences between layers. The slab's free faces can set its gap. The melt's height is fixed by an assumed volume for each oxide, which the added thickness mostly repeats.", "note": "This is one small glass. Its step scatters from glass to glass by 0.6 to 1.2 V, depending on the layer, so only the mean of many is a prediction. A state's shares are as our DFT code divides it among the atoms, and another division would give other shares.", "caution": "Some of these results are doubtful; see the notes after them.", "zero_of_the_shifts": "The blank only adds HfO₂ to HfO₂, which should shift nothing, yet its vacuum step lies 0.26 ± 0.05 V from that of the stack with no layer, for an unknown cause. So the zero of these shifts is unsure by about that much, and those from the blank were mostly more negative than the measured ones.", "threshold_shift_of_all_cells_V": {"mean": -0.834, "standard_error": 0.084, "cells": 120, "mean_from_the_stack_with_no_layer": -0.566}, "r2SCAN": {"vacuum_step_hafnia_less_silica_eV": -0.287, "slab_gap_eV": 2.69, "highest_filled_state_shares": {"O": 0.47, "Si": 0.0, "Hf": 0.03, "Ag": 0.49, "Dy": 0.0}, "lowest_empty_state_shares": {"O": 0.45, "Si": 0.03, "Hf": 0.06, "Ag": 0.44, "Dy": 0.01}, "threshold_shift_V": -1.096, "largest_force_left_eV_per_angstrom": 0.234, "dopants": {"Ag": {"effective_coordination_number": 3.24, "oxygen_bond_angstrom": 2.305, "share_of_its_oxygens_on_Si": 0.5, "share_of_its_oxygens_on_Hf": 0.75}, "Dy": {"effective_coordination_number": 5.2, "oxygen_bond_angstrom": 2.23, "share_of_its_oxygens_on_Si": 0.1, "share_of_its_oxygens_on_Hf": 0.9}}, "Si_O_Si_bridges": 44, "oxygens_on_one_Si": 8, "O_O_bonds": 0}, "structure_from_the_learned_potentials": {"cell_angstrom": [10.5, 10.5, 29.0], "elements": "O O O O O O O O Si O Si O O O Si O Si O O Si O Si O O Si Si Si O O O Si O O O Si O Si O O O Si O O O O O O O O Si Si Si Si O Si O O O O Si O O Si O Si O Si O O O Si Si Hf O O Hf Hf O O O O Hf O O O O O Hf O Hf O O O O Hf O O Hf O Hf O Hf O O O O O O Hf O O O O Hf Hf Hf O Hf O O Hf O O O Hf O Hf O O O Hf Hf O O Hf O Hf O O O Hf O Hf O O O Ag O O Ag Ag O Dy O Dy O O Ag Dy Dy", "tags": "0010101011011011001010000001111001010101011010001010001011110011101010112121222212122121111211212112121222112222121121221121221221221121111212111111111111111111", "positions_angstrom": [[5.346, 7.885, 5.634], [6.791, 5.822, 6.035], [8.499, 7.541, 11.584], [0.037, 2.566, 6.85], [6.065, 4.674, 12.378], [3.437, 4.273, 8.269], [8.496, 5.226, 12.854], [1.665, 0.792, 5.882], [4.476, 9.136, 11.595], [7.614, 10.007, 10.672], [1.586, 2.216, 6.644], [7.613, 4.778, 10.356], [1.567, 10.23, 10.572], [2.336, 8.826, 7.38], [8.494, 0.17, 9.463], [1.871, 3.784, 10.115], [7.77, 0.373, 6.482], [4.191, 5.452, 6.01], [3.718, 4.884, 13.574], [1.474, 7.513, 7.857], [4.815, 2.507, 12.596], [8.383, 5.905, 6.304], [7.542, 0.557, 8.078], [5.347, 9.317, 7.83], [9.937, 8.491, 6.094], [5.214, 8.133, 8.945], [2.143, 9.734, 6.019], [8.939, 4.776, 15.394], [5.947, 8.531, 12.073], [4.164, 8.433, 10.128], [9.442, 2.021, 11.64], [5.153, 6.782, 8.03], [8.458, 3.424, 8.169], [0.421, 5.866, 11.596], [2.932, 2.97, 9.084], [4.765, 0.231, 11.362], [5.375, 6.476, 6.432], [9.99, 6.92, 13.826], [8.534, 5.994, 7.929], [3.244, 9.058, 12.608], [9.028, 3.075, 6.671], [8.018, 2.748, 12.122], [9.766, 9.604, 9.38], [8.937, 9.77, 6.183], [0.316, 8.484, 11.759], [9.098, 7.178, 5.557], [3.725, 9.862, 5.578], [1.899, 6.135, 7.077], [10.124, 0.892, 12.574], [8.52, 4.809, 9.039], [7.235, 8.461, 11.056], [2.922, 4.879, 6.838], [5.168, 9.394, 6.202], [10.449, 7.977, 7.548], [9.996, 7.103, 12.153], [0.84, 8.941, 5.315], [6.663, 7.863, 9.67], [9.131, 1.526, 10.119], [10.461, 3.314, 11.693], [0.53, 4.479, 10.694], [6.382, 10.398, 5.769], [2.355, 1.893, 8.03], [0.622, 9.04, 10.142], [3.957, 2.292, 10.099], [5.008, 3.953, 13.372], [8.192, 1.866, 5.974], [3.942, 1.6, 11.562], [2.261, 3.598, 6.046], [1.349, 7.703, 9.484], [8.988, 4.465, 5.819], [8.661, 5.934, 14.313], [7.547, 4.307, 11.915], [3.935, 2.353, 23.26], [6.487, 2.922, 17.307], [2.646, 4.106, 23.63], [5.314, 7.905, 18.243], [1.27, 4.104, 22.16], [0.147, 9.355, 21.864], [7.927, 5.848, 21.67], [7.922, 9.35, 21.669], [6.632, 4.277, 20.046], [3.932, 9.353, 23.261], [9.05, 4.657, 18.492], [5.4, 5.854, 21.862], [5.086, 7.603, 23.681], [1.164, 2.01, 17.796], [2.673, 9.353, 21.678], [7.588, 5.924, 19.402], [6.652, 7.695, 20.007], [7.334, 8.719, 15.898], [0.659, 6.238, 17.212], [7.891, 7.602, 23.622], [4.004, 3.638, 19.767], [4.036, 0.782, 15.445], [1.269, 7.606, 22.162], [6.977, 9.206, 17.852], [2.641, 0.603, 23.632], [2.558, 9.145, 19.426], [1.438, 7.453, 19.879], [3.937, 5.853, 23.258], [6.712, 0.451, 20.029], [6.521, 4.104, 22.155], [4.039, 6.394, 17.736], [10.332, 7.606, 23.685], [5.088, 4.103, 23.683], [2.643, 7.606, 23.633], [2.538, 1.447, 12.358], [1.401, 4.36, 19.808], [9.18, 9.353, 23.253], [2.677, 5.857, 21.677], [0.15, 2.355, 21.864], [5.396, 9.355, 21.865], [7.219, 10.174, 14.742], [9.182, 2.354, 23.254], [2.441, 2.391, 19.33], [4.616, 2.486, 16.321], [5.083, 0.604, 23.685], [8.328, 3.622, 16.916], [7.89, 0.606, 23.618], [10.33, 0.604, 23.682], [1.536, 10.232, 12.687], [5.661, 3.612, 14.811], [7.893, 4.106, 23.631], [4.027, 1.786, 18.149], [6.513, 0.605, 22.153], [7.924, 2.362, 21.67], [7.975, 9.432, 19.574], [0.153, 5.856, 21.869], [10.335, 4.102, 23.684], [1.909, 0.527, 19.986], [1.267, 0.604, 22.16], [9.182, 5.852, 23.256], [1.515, 9.462, 17.396], [2.694, 7.618, 15.431], [6.516, 7.605, 22.152], [3.948, 9.483, 17.956], [3.36, 9.477, 16.014], [9.178, 7.269, 19.39], [7.608, 6.999, 14.835], [2.675, 2.351, 21.678], [0.191, 6.001, 19.063], [5.398, 2.355, 21.864], [10.449, 0.4, 17.399], [9.566, 10.462, 19.034], [6.707, 6.365, 17.722], [10.082, 4.833, 9.474], [9.076, 0.9, 14.555], [3.368, 3.964, 16.266], [1.469, 9.849, 14.66], [1.934, 3.608, 13.222], [1.163, 4.039, 16.798], [5.215, 8.295, 16.037], [4.115, 6.033, 15.637], [4.067, 7.877, 19.872], [3.489, 5.669, 19.691], [9.385, 9.302, 16.337], [9.229, 1.935, 16.613], [6.019, 0.969, 13.705], [5.802, 2.39, 19.392], [0.582, 7.972, 15.807]]}, "structure_after_r2SCAN": {"cell_angstrom": [10.5, 10.5, 29.0], "elements": "O O O O O O O O Si O Si O O O Si O Si O O Si O Si O O Si Si Si O O O Si O O O Si O Si O O O Si O O O O O O O O Si Si Si Si O Si O O O O Si O O Si O Si O Si O O O Si Si Hf O O Hf Hf O O O O Hf O O O O O Hf O Hf O O O O Hf O O Hf O Hf O Hf O O O O O O Hf O O O O Hf Hf Hf O Hf O O Hf O O O Hf O Hf O O O Hf Hf O O Hf O Hf O O O Hf O Hf O O O Ag O O Ag Ag O Dy O Dy O O Ag Dy Dy", "tags": "0010101011011011001010000001111001010101011010001010001011110011101010112121222212122121111211212112121222112222121121221121221221221121111212111111111111111111", "positions_angstrom": [[5.346, 7.885, 5.634], [6.791, 5.822, 6.035], [8.501, 7.525, 11.516], [0.037, 2.566, 6.85], [6.131, 4.658, 12.407], [3.437, 4.273, 8.269], [8.585, 5.195, 12.61], [1.665, 0.792, 5.882], [4.473, 9.099, 11.605], [7.619, 10.012, 10.684], [1.586, 2.216, 6.644], [7.495, 4.744, 10.256], [1.566, 10.149, 10.514], [2.336, 8.826, 7.38], [8.49, 0.148, 9.455], [1.864, 3.764, 10.093], [7.77, 0.373, 6.482], [4.191, 5.452, 6.01], [3.646, 4.851, 13.22], [1.474, 7.513, 7.857], [4.846, 2.494, 12.482], [8.383, 5.905, 6.304], [7.542, 0.557, 8.078], [5.347, 9.317, 7.83], [9.937, 8.491, 6.094], [5.214, 8.133, 8.945], [2.143, 9.734, 6.019], [8.736, 4.514, 15.125], [5.933, 8.465, 12.027], [4.151, 8.393, 10.136], [9.45, 2.01, 11.574], [5.153, 6.782, 8.03], [8.458, 3.424, 8.169], [0.489, 5.854, 11.595], [2.932, 2.97, 9.084], [4.73, 0.18, 11.297], [5.375, 6.476, 6.432], [9.89, 6.839, 13.774], [8.534, 5.994, 7.929], [3.295, 9.087, 12.722], [9.028, 3.075, 6.671], [8.005, 2.705, 12.012], [9.738, 9.556, 9.367], [8.937, 9.77, 6.183], [0.289, 8.438, 11.734], [9.098, 7.178, 5.557], [3.725, 9.862, 5.578], [1.899, 6.135, 7.077], [10.096, 0.851, 12.505], [8.52, 4.809, 9.039], [7.235, 8.454, 11.035], [2.922, 4.879, 6.838], [5.168, 9.394, 6.202], [10.449, 7.977, 7.548], [9.973, 7.032, 12.118], [0.84, 8.941, 5.315], [6.682, 7.899, 9.624], [9.18, 1.497, 10.055], [10.484, 3.265, 11.688], [0.552, 4.454, 10.73], [6.382, 10.398, 5.769], [2.355, 1.893, 8.03], [0.583, 8.971, 10.122], [3.984, 2.269, 10.042], [4.947, 3.953, 13.242], [8.192, 1.866, 5.974], [3.949, 1.569, 11.497], [2.261, 3.598, 6.046], [1.333, 7.65, 9.474], [8.988, 4.465, 5.819], [8.591, 5.777, 14.142], [7.539, 4.26, 11.802], [3.262, 2.172, 22.902], [5.866, 2.682, 17.092], [1.973, 3.925, 23.272], [4.714, 7.695, 17.819], [0.597, 3.924, 21.802], [-0.526, 9.175, 21.506], [7.254, 5.668, 21.312], [7.249, 9.169, 21.311], [5.965, 4.117, 19.696], [3.259, 9.172, 22.903], [8.404, 4.483, 18.104], [4.728, 5.673, 21.504], [4.413, 7.422, 23.323], [0.517, 1.915, 17.467], [2.001, 9.173, 21.32], [6.955, 5.737, 19.042], [5.975, 7.5, 19.621], [6.985, 8.486, 15.58], [0.128, 6.112, 16.944], [7.219, 7.421, 23.264], [3.327, 3.5, 19.403], [3.93, 0.66, 15.024], [0.596, 7.425, 21.804], [6.36, 9.03, 17.452], [1.968, 0.423, 23.274], [1.907, 8.993, 19.018], [0.835, 7.262, 19.549], [3.264, 5.672, 22.9], [5.955, 0.236, 19.677], [5.848, 3.924, 21.797], [3.556, 6.084, 17.365], [9.659, 7.425, 23.327], [4.415, 3.923, 23.325], [1.971, 7.425, 23.276], [2.521, 1.426, 12.25], [0.731, 4.179, 19.466], [8.507, 9.172, 22.895], [2.004, 5.676, 21.319], [-0.523, 2.175, 21.506], [4.723, 9.175, 21.507], [6.855, 9.803, 14.274], [8.509, 2.174, 22.896], [1.767, 2.26, 19.006], [4.099, 2.322, 16.053], [4.41, 0.424, 23.327], [7.637, 3.473, 16.534], [7.217, 0.425, 23.26], [9.658, 0.424, 23.324], [1.447, 10.251, 12.576], [5.429, 3.634, 14.771], [7.22, 3.926, 23.273], [3.36, 1.632, 17.779], [5.84, 0.424, 21.795], [7.251, 2.182, 21.312], [7.259, 9.275, 19.242], [-0.52, 5.676, 21.511], [9.662, 3.922, 23.326], [1.254, 0.375, 19.623], [0.594, 0.424, 21.802], [8.509, 5.672, 22.898], [0.622, 9.24, 17.468], [2.251, 7.426, 15.081], [5.843, 7.424, 21.794], [3.238, 9.16, 17.277], [3.273, 9.229, 15.258], [8.537, 7.088, 19.06], [7.471, 6.772, 14.635], [2.002, 2.17, 21.32], [-0.455, 5.822, 18.744], [4.725, 2.175, 21.506], [9.791, 0.292, 17.3], [8.782, 10.439, 18.87], [6.171, 6.19, 17.32], [10.046, 4.825, 9.549], [8.793, 0.625, 14.346], [2.748, 3.72, 15.67], [1.324, 9.798, 14.518], [1.851, 3.111, 13.707], [0.456, 3.837, 16.234], [4.871, 7.939, 15.488], [3.669, 5.857, 15.246], [3.441, 7.736, 19.398], [2.797, 5.542, 19.322], [8.91, 9.271, 16.037], [8.535, 1.789, 16.369], [6.105, 1.081, 13.628], [5.122, 2.223, 19.106], [0.244, 7.941, 15.729]]}, "notes_on_the_results": {"known_limit": "Where our DFT code holds a lanthanide's 4f shell in the core, it uses pslibrary's PAW files with an added f projector. That projector was set by agreement with VASP, so a repeat in VASP isn't wholly independent. "}, "run_times": ["melt and quench of 2 cells with the learned potential PET-MAD, 64 runs (160 atoms): 2,062 to 4,887 s each on 4 vCPUs (AMD EPYC, Intel Xeon).", "r²SCAN relaxation in our DFT code, 120 runs (160 atoms): 135 to 909 s each on 16 vCPUs (AMD EPYC, Intel Xeon).", "HSE06 single point in our DFT code, 3 runs (160 atoms): 547 to 818 s each on 16 vCPUs (AMD EPYC)."]}